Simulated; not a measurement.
{"layers_of": "Cp", "formula": "C5H5", "series": "Only the coverage changes.", "abbreviations": {"Cp": "cyclopentadienyl, C5H5"}, "face": "HfN(100)", "about": "Part of a network of reactions for the thermal atomic layer deposition of HfN on itself. The slab was cut from the crystal at rev-vdW-DF2's lattice (a = 4.529 Å), and is 6.9 Å thick, with its lowest 50% of atoms held and Hf and N outermost. In rev-vdW-DF2 it had the lowest surface energy of 6 endings with the film's own formula, of 6 low-index faces that aren't polar, each in its smallest cell. In rev-vdW-DF2's tests of this slab with Cl, CO and an adatom, a finer k-mesh than the energies' moved an energy of adsorption by up to 0.02 eV (1.1%), a wider cell (where the site was the same) by 0.01 eV (0.6%), and more held layers by 0.07 eV (3.0%), where the percentages are of those energies' mean size. Its low work function can bring the program's warning of density in the vacuum, but 7.5 Å more vacuum moved the energies of NH₃, NH₂ and Br by at most 0.001 eV (0.1% of their binding). Vibrations are taken on a rigid slab, so by the reduced mass the stretch of a bond to one of its N, other than H's, can be a quarter or more too low.", "method": "Plane-wave PAW DFT in our DFT code. rev-vdW-DF2 made the structures and vibrations, from starts that learned potentials proposed, and r²SCAN+rVV10, optB88-vdW and RPBE are single points on those structures. optB88-vdW is close kin to rev-vdW-DF2, so their agreement shows little. RPBE has no dispersion, so it binds large fragments too weakly, to the slab and to each other. A star marks what is adsorbed. Energies are electronic, with no zero-point energy unless they say so. PET-MAD ran with D3 dispersion. The slab is Hf40N40, with its lowest 40 atoms held, in a cell of 1.03 nm² by 25 Å, with a dipole correction. Its k-mesh is 2×2 shifted for structures and 3×3 for energies, which are extrapolated from a Gaussian smearing of 0.2 eV. Each energy had a search for lower electronic states. rev-vdW-DF2's also tested for a magnet, and the other methods have spin only where it found one. Each layer is the lowest that was found with every copy whole and touching the slab, and with no atom of the slab over about 1.8 Å from its site. It has to repeat with the cell, so an order that doesn't fit is missed. Copies may not come within bonding distance, of about 1.25 single bonds, except by metal, Si or B atoms, or as bare P. Nothing here tests a layer against breaking up, or against a compound of the film. The cell holds only a few copies, and some counts can't pack evenly in it. So where the binding jumps, and by how much, depends on the cell as well as on the ligand. ", "known_errors": ["Against 9 binding energies of H, O and small molecules on Ru, Rh and Ir, derived from measurements, the mean absolute error was 0.33 eV (29% of the mean size) in rev-vdW-DF2, 0.49 (43%) in r²SCAN+rVV10, 0.33 (29%) in optB88-vdW and 0.29 (25%) in RPBE. In rev-vdW-DF2, all of them were too strong. RPBE's error is mostly that of NH₃ and two alkanes, which it binds too weakly or not at all. In rev-vdW-DF2, 7 differences between them of over 0.2 eV (0.61 on average) were 25% off, and 100% had the right sign. So rev-vdW-DF2 missed our pass mark (0.2 eV and 25%, with differences under 50% off and 85% right in sign). Trends between faces are barely tested. No measured case had a halogen, a precursor or a large ligand, or was on Mo or a compound.", "Against the 7 densest layers seen in vacuum on Ru and Rh, the mean absolute error was 0.10 of a layer (17% of the mean size) in rev-vdW-DF2, 0.14 (23%) in r²SCAN+rVV10, 0.10 (17%) in optB88-vdW and 0.08 (14%) in RPBE. Ours end where one more molecule binds by under 30 kT, partly at assumed temperatures, and Cl's and Br's were 56% and 31% too dense in rev-vdW-DF2, though slow sticking may limit the measured ones. Against 2 measured falls of binding with coverage on Ru, the mean absolute error was 0.18 eV (41% of the mean size) in rev-vdW-DF2, 0.15 (34%) in r²SCAN+rVV10, 0.18 (40%) in optB88-vdW and 0.07 (16%) in RPBE. So rev-vdW-DF2 met our pass mark (20% in the layers, and 0.2 eV and 50% in the falls). No measured case was of a large ligand, or on Mo or a compound.", "For 42 random fragments and faces, a search twice as long from another seed differed by 0.010 eV a copy on average over 216 counts (4% of their mean change with coverage), and 0.24 at worst, where no atom of the slab had moved by over 0.8 Å. Where one had, it was 0.037 eV a copy on average over 69 counts (11% of their mean change with coverage), and 0.23 at worst.", "In 54 random cases with no spin in the narrower cells, VASP's r²SCAN+rVV10 gave the changes in a copy's mean energy with coverage within 0.011 eV of this program's on average (2.4% of their mean size), and 0.05 eV at worst."], "search": "At each count the learned potential PET-MAD began 64 to 96 relaxations, of ordered and random arrangements and of changes to the lowest. Another learned potential also ranked the lowest, with short anneals. DFT relaxed up to 4 of each count, and a lower one may exist.", "reaction": "5 CH4(g) → (Cp)* + 7.5 H2(g)", "how_to_read": "A further copy's energy is the mean for those added since the row before. Structures have z from the clean slab's highest atom, and leave out H. Distances between copies leave out H.", "clean_face_in_rev-vdW-DF2": {"sides_Å": [[10.13, 0.0], [0.0, 10.13]], "repeats_of_its_smallest_cell": 10, "work_function_eV": 2.87, "highest_atoms_Å": "Hf 6.09 7.09 -2.32; Hf 7.10 4.05 -2.32; Hf 8.11 1.01 -2.32; Hf 3.05 6.08 -2.32; Hf 4.06 3.04 -2.32; Hf 5.07 0.00 -2.32; Hf 0.01 5.06 -2.32; Hf 1.02 2.03 -2.32; Hf 2.03 9.12 -2.32; Hf 9.12 8.10 -2.32; N 7.10 9.12 -2.30; N 8.11 6.08 -2.30; N 9.13 3.04 -2.30; N 4.06 8.10 -2.30; N 5.07 5.06 -2.30; N 6.09 2.03 -2.30; N 1.02 7.09 -2.30; N 2.03 4.05 -2.30; N 3.05 1.01 -2.30; N 0.01 0.00 -2.30; Hf 7.10 9.11 -0.14; Hf 8.11 6.08 -0.14; Hf 9.12 3.04 -0.14; Hf 4.06 8.10 -0.14; Hf 5.07 5.06 -0.14; Hf 6.09 2.02 -0.14; Hf 1.02 7.09 -0.14; Hf 2.03 4.05 -0.14; Hf 3.05 1.01 -0.14; Hf 0.01 0.00 -0.14; N 6.09 7.09 0.00; N 7.10 4.05 0.00; N 8.11 1.01 0.00; N 3.05 6.08 0.00; N 4.06 3.04 0.00; N 5.07 0.00 0.00; N 0.01 5.06 0.00; N 1.02 2.02 0.00; N 2.04 9.11 0.00; N 9.13 8.10 0.00"}, "layers": [{"copies": 1, "per_nm²": 1.0, "each_further_copy_eV": {"rev-vdW-DF2": 4.03, "r²SCAN+rVV10": 4.45, "optB88-vdW": 3.87, "RPBE": 5.58, "range": "1.71 eV, 38% of their mean size (0.58 eV without RPBE)", "signs": "agree"}, "in_rev-vdW-DF2": {"copies_by_their_bonds": {"C to 1 Hf (×3)": 1}, "bonds_to_the_slab_Å": {"C–Hf": "2.74 to 2.87"}, "mean_bader_charge_e": -0.68, "work_function_eV": 3.06, "largest_move_of_a_slab_atom_Å": 0.21, "structure_Å": "C 4.88 2.14 2.52; C 5.13 3.53 2.57; C 3.88 4.21 2.57; C 2.85 3.23 2.51; C 3.46 1.94 2.48"}}, {"copies": 2, "per_nm²": 1.9, "each_further_copy_eV": {"rev-vdW-DF2": 3.96, "r²SCAN+rVV10": 4.38, "optB88-vdW": 3.78, "RPBE": 5.56, "range": "1.78 eV, 40% of their mean size (0.60 eV without RPBE)", "signs": "agree"}, "mean_of_all_copies_eV": {"rev-vdW-DF2": 3.99, "r²SCAN+rVV10": 4.42, "optB88-vdW": 3.82, "RPBE": 5.57}, "in_rev-vdW-DF2": {"copies_by_their_bonds": {"C to 1 Hf (×2)": 2}, "bonds_to_the_slab_Å": {"C–Hf": "2.76 to 2.80"}, "to_the_nearest_other_copy_Å": "4.77", "mean_bader_charge_e": -0.67, "work_function_eV": 3.26, "largest_move_of_a_slab_atom_Å": 0.21, "structure_Å": "C 9.12 9.30 2.54; C 7.94 8.50 2.49; C 8.35 7.13 2.50; C 9.77 7.10 2.56; C 10.24 8.44 2.59; C 4.48 4.21 2.49; C 3.11 3.81 2.50; C 3.06 2.39 2.56; C 4.39 1.91 2.58; C 5.27 3.02 2.54"}}, {"copies": 3, "per_nm²": 2.9, "each_further_copy_eV": {"rev-vdW-DF2": 4.85, "r²SCAN+rVV10": 5.27, "optB88-vdW": 4.65, "RPBE": 6.78, "range": "2.13 eV, 40% of their mean size (0.62 eV without RPBE)", "signs": "agree"}, "mean_of_all_copies_eV": {"rev-vdW-DF2": 4.28, "r²SCAN+rVV10": 4.7, "optB88-vdW": 4.1, "RPBE": 5.97}, "in_rev-vdW-DF2": {"copies_by_their_bonds": {"C to 1 Hf (×2)": 3}, "bonds_to_the_slab_Å": {"C–Hf": "2.54 to 2.81"}, "to_the_nearest_other_copy_Å": "3.26 to 3.31", "mean_bader_charge_e": -0.64, "work_function_eV": 3.69, "largest_move_of_a_slab_atom_Å": 0.21, "structure_Å": "C 5.76 0.50 2.71; C 4.61 1.30 2.62; C 3.48 0.46 2.42; C 3.97 -0.90 2.43; C 5.37 -0.86 2.62; C 10.61 7.64 2.38; C 10.06 8.96 2.49; C 8.66 8.82 2.64; C 8.33 7.44 2.63; C 9.54 6.71 2.48; C 2.32 5.03 3.27; C 3.06 4.16 2.45; C 4.42 4.68 2.40; C 4.44 5.84 3.21; C 3.16 6.07 3.72"}}, {"copies": 4, "per_nm²": 3.9, "each_further_copy_eV": {"rev-vdW-DF2": 4.97, "r²SCAN+rVV10": 5.43, "optB88-vdW": 4.74, "RPBE": 6.77, "range": "2.03 eV, 37% of their mean size (0.69 eV without RPBE)", "signs": "agree"}, "mean_of_all_copies_eV": {"rev-vdW-DF2": 4.45, "r²SCAN+rVV10": 4.88, "optB88-vdW": 4.26, "RPBE": 6.17}, "in_rev-vdW-DF2": {"copies_by_their_bonds": {"C to 1 Hf (×2)": 2, "C to 1 Hf": 1, "C to 1 Hf (×3)": 1}, "bonds_to_the_slab_Å": {"C–Hf": "2.42 to 2.84"}, "to_the_nearest_other_copy_Å": "3.24 to 3.37", "mean_bader_charge_e": -0.62, "work_function_eV": 4.19, "largest_move_of_a_slab_atom_Å": 0.24, "structure_Å": "C 4.99 9.92 3.70; C 4.02 10.85 3.26; C 3.10 10.19 2.42; C 3.50 8.79 2.37; C 4.64 8.65 3.19; C 10.22 8.57 2.72; C 9.64 9.83 2.40; C 8.21 9.64 2.41; C 7.95 8.29 2.68; C 9.19 7.62 2.87; C 0.78 4.34 4.16; C 1.22 3.36 3.27; C 2.29 3.91 2.47; C 2.50 5.26 2.97; C 1.56 5.51 3.96; C 5.88 4.04 2.46; C 6.88 5.04 2.50; C 8.15 4.40 2.45; C 7.93 3.00 2.39; C 6.52 2.77 2.37"}}], "denser_layers": "With 5 copies PET-MAD's relaxations left no such layer: two copies came within bonding distance (26 starts); a copy rose out of contact with the slab (6 starts). DFT didn't try that count. So the last row is where the search ended, and a real layer may saturate before or after it.", "whether_the_methods_agree_on_further_copies": {"margin_eV": 0.05, "on_each_member's_sign": {"agree": 4, "disagree": 0}, "on_each_pair's_order": {"agree": 4, "disagree": 0, "too_close_to_tell": 2}}, "run_times": ["a search for a fragment's layers with the learned potential PET-MAD (140 atoms): 1,804 s on 16 vCPUs (AMD EPYC).", "anneals by molecular dynamics, and relaxations with a learned potential, and not DFT, 4 runs (90 to 120 atoms): 50 to 124 s each on one shared H100.", "relaxations with a learned potential, and not DFT, 4 runs (90 to 120 atoms): 1 to 2 s each on one shared H100.", "rev-vdW-DF2 relaxation of a slab in our DFT code, 17 runs (80 to 120 atoms): 41 to 938 s each on 16 vCPUs (AMD EPYC, Intel Xeon).", "rev-vdW-DF2 single point on a slab in our DFT code, with a search for lower electronic states, 6 runs (80 to 120 atoms): 50 to 805 s each on 16 vCPUs (AMD EPYC, Intel Xeon).", "r²SCAN+rVV10 single point on a slab in our DFT code, with a search for lower electronic states, 5 runs (80 to 120 atoms): 178 to 377 s each on 16 vCPUs (AMD EPYC, Intel Xeon).", "optB88-vdW single point on a slab in our DFT code, with a search for lower electronic states, 5 runs (80 to 120 atoms): 68 to 142 s each on 16 vCPUs (AMD EPYC, Intel Xeon).", "RPBE single point on a slab in our DFT code, with a search for lower electronic states, 5 runs (80 to 120 atoms): 60 to 234 s each on 16 vCPUs (AMD EPYC, Intel Xeon)."]}